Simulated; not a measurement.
{"formula": "Mn2B", "space_group": "I4/mcm", "property": "relaxed structure and ground state", "method": {"name": "PBE+D3", "program": "dft", "in_general": "The crystal is relaxed with density functional theory in a plane-wave PAW code, using PBE+D3, with spin. That is PBE, a GGA functional, with the D3(BJ) correction for dispersion forces. DFT starts from a learned potential's guess (PET-MAD or PET-OMat) where that lies near the starting structure, and from the starting structure too where the guess goes far. A few collinear magnetic orders are tried wherever a moment survives, and the relaxation keeps the starting symmetry unless such an order lowers it. All this is at 0 K, for perfectly ordered crystals, without zero-point energy, spin–orbit coupling or a Hubbard U."}, "structure": {"cell": {"a": 5.027, "c": 4.105}, "sites": [["Mn", "8h", 0.1597, 0.6597, 0], ["B", "4a", 0, 0, 0.25]], "relaxed_in": "PBE+D3", "starting_structure": "a measured one from the Crystallography Open Database", "before_relaxation": {"space_group": "I4/mcm", "cell": {"a": 5.148, "c": 4.208}, "sites": [["Mn", "8h", 0.163, 0.663, 0], ["B", "4a", 0, 0, 0.25]]}}, "values": {"volume_Å3_per_atom": 8.65, "density_g_per_cm3": 7.73, "formation_energy_eV_per_atom": -0.476, "band_gap_eV": 0.0, "magnetic_order": "antiferromagnetic", "net_spin_moment_μB_per_formula_unit": 0.0, "largest_atomic_spin_moment_μB": 0.99}, "measured": ["Measured at an unlisted temperature: a = 5.148 Å and c = 4.208 Å (Acta Chemica Scandinavica, 1950; COD 1511237). The relaxed volume is 7.0% smaller. In the measured cell, the relaxed fractional coordinates put every atom within 0.03 Å of its measured place."], "notes_on_the_results": {"notes": ["Relaxed Mn₂B: space group I4/mcm, 6 atoms in the primitive cell, 8.65 Å³ per atom, 7.73 g/cm³", "Neighbours: Mn has 4 B at 2.15 Å and 11 Mn at 2.27 to 2.67 Å. B has 2 B at 2.05 Å and 8 Mn at 2.15 Å.", "Formation energy: −0.476 eV per atom, from antiferromagnetic γ-Mn (space group I4/mmm, not its usual form) and α-rhombohedral B (space group R-3m).", "Magnetism: antiferromagnetic, with no net moment. Spins are opposed in all of the Mn–Mn pairs at 2.27 Å and in all at 2.42 Å. The spins form alternating (110) layers, 1.3 to 2.3 Å apart. The moments within atomic spheres, whose radii are about 0.4 of each atom's shortest bond and so grow with it, are Mn ±0.99 and 0.00 μB.", "This is the lowest state found from 17 collinear starts. On the structure relaxed from parallel spins, rougher runs with fewer k-points give the states these energies in meV per magnetic atom, by the share of Mn–Mn pairs that are opposed: this order (all at 2.26 Å and all at 2.41 Å), −10.6; all at 2.26 Å, all at 2.41 Å and half at 2.59 Å, −8.8; all at 2.26 Å and none at 2.41 Å (0.5 μB on only half of the Mn), −1.6; no moments, 0. With each relaxed and with the full k-points, this state lies 12.3 meV per magnetic atom below the state without moments. The atoms that count as magnetic here are half of the Mn.", "Band gap (PBE+D3): none, so it is a metal. The density of states at the Fermi level, averaged over about 0.1 eV, is 0.59 per eV per atom."]}, "run_times": {"this_calculation": ["PBE+D3 single point, 23 runs: from 3 s (6 atoms, 640 k-points, light settings) to 18 s (6 atoms, 12×12×12 k-mesh, spin-polarised) on 4 vCPUs (AMD EPYC), summing to 2.8 min.", "PBE+D3 relaxation, 4 runs (6 atoms, 9×9×9 k-mesh): from 6 s (8 steps) to 20 s (spin-polarised, 8 steps) on 4 vCPUs (AMD EPYC), summing to 59 s.", "PBE+D3 relaxation, 2 runs (6 atoms, 9×9×9 k-mesh, spin-polarised, 8 steps): 7 to 20 s each on 16 vCPUs.", "PBE+D3 single point with band energies (6 atoms, 12×12×12 k-mesh, bands at 621 k-points, spin-polarised): 9 s on 16 vCPUs (AMD EPYC).", "s-dftd3, D3 dispersion energies at several volumes (6 atoms): 1 s on 4 vCPUs (AMD EPYC).", "Together these used 25 vCPU-minutes."]}}